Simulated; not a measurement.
{"formula": "MgIrSi2", "space_group": "Cmcm", "property": "optical response and colour of a metal", "method": {"name": "r²SCAN", "program": "dft", "known_error": "In our tests on 21 metals, its reflectance near 633 nm missed the measured one by 4 percentage points in the median, but by 19 to 28 in copper, TiN and AuAl₂, and in an earlier test by 38 in VN."}, "notes": ["The spectrum is that of independent particles, without local fields or spin–orbit coupling. The free electrons' damping isn't calculated, but taken as 0.1 eV. The transitions between bands are smeared by 0.1 eV, and their lifetimes, which would smooth peaks and dips, are left out.", "A reflectance is a flat surface's at normal incidence, and the colour is that of its mirror reflection in daylight. They and ε are means over polarisations. The film is free-standing and has that mean ε, and the sunlight is AM1.5G. The sphere is far smaller than the wavelength, and a value for a range is a mean over photon energy. The dip is the lowest clear local minimum from 390 to 750 nm, and its place is only rough.", "The lowest plasmon is taken as the first energy at which ε₁ rises through zero with an ε₂ under 2, or under 5 if that zero is sharp. The strongest peak of energy loss can lie far higher. Over 8 eV ε₁ often grazes zero, so the plasmon can be many eV wide, and another zero could have counted. Its energy hasn't been tested against measurement."], "structure": {"cell": {"a": 3.788, "b": 9.012, "c": 7.154}, "sites": [["Mg", "4c", 0, 0.0716, 0.25], ["Ir", "4c", 0, 0.7872, 0.25], ["Si", "8f", 0, 0.3584, 0.0426]], "relaxed_in": "r²SCAN", "starting_structure": "a guess, made by putting other elements into a known structure and scaling its cell"}, "values": {"unscreened_plasma_energy_of_free_electrons_eV": 4.66, "least_unscreened_plasma_energy_over_polarisations_eV": 3.85, "polarisation_of_plasmon_and_onset": "along a", "lowest_plasmon_eV": 20.09, "interband_onset_eV": null, "reflectance_percent": {"450 nm": 48, "550 nm": 40, "633 nm": 38, "650 nm": 39}, "permittivity_at_633_nm": {"ε1": 7.5, "ε2": 11}, "dip_in_reflectance": {"wavelength_nm": 630, "reflectance_percent": 38}, "interband_ε2": {"0.5 eV": 22, "0.75 eV": 28, "1 eV": 21, "1.25 eV": 14, "1.5 eV": 11, "2 eV": 11, "3 eV": 17, "5 eV": 10}, "colour_CIELAB": {"L*": 70, "a*": 2, "b*": -7, "C*": 7}, "sunlight_absorbed_by_an_opaque_piece_percent": 50, "daylight_through_a_10_nm_film_percent": 34, "width_of_hyperbolic_range_eV": 0.0, "absorption_of_a_small_sphere_in_water_um2_per_um3": {"400 to 700 nm": 11, "700 to 1350 nm": 7.7}, "mean_interband_ε2_from_800_to_2500_nm": 20}, "ground_state": {"method": "r²SCAN", "program": "dft", "energy_above_hull_meV_per_atom": 11, "magnetic_order": "none"}, "notes_on_the_results": {"notes": ["The free electrons' plasma energy is 4.66 eV (5.3 along a, 3.9 along b and 4.7 along c). The plasmon is given for light polarised along a, where the crystal conducts best. That polarisation's ε₁ first rises through zero at 1.20 eV, but with an ε₂ of 15 that is too damped to count as a plasmon. The lowest zero that is sharp, or has little loss, is the plasmon at 20.09 eV.", "Up to 8 eV, the mean ε₂ of the transitions between bands has local peaks of 30 at 0.8 eV and 18 at 2.8 eV. For light polarised along a, the ε₂ of the transitions between bands is already over 1 at 0.3 eV, the lowest energy that is looked at, so no onset is given. A clear window, in which it stays under 1 just above the plasmon, is looked for only where the plasmon lies under 5 eV.", "At 633 nm, by axis, ε is 5.5 + 16i along a, 14 + 11i along b and 3.2 + 6.7i along c. Depending on the polarisation, it reflects 45% along a, 40% along b and 29% along c, a contrast of 16 points.", "Between 0.5 and 5 eV, a small sphere of it in water absorbs with its most prominent peak at 1.75 eV, where its cross-section for each volume is 13 μm² per μm³ and ε is −2.3 + 7.0i for the polarisation that absorbs most. By 5 eV that cross-section has risen further, to 49. The sphere's plasmon needs ε₁ near −3.5 and a small ε₂.", "From 4.45 eV to 5.96 eV, ε₁ is negative for one polarisation and positive for another, and that is the widest of several such stretches. But to count as hyperbolic it has to be larger in size than ε₂ in both, and no such range is 0.05 eV wide. Within that stretch it comes nearest at 5.04 eV, where ε is −0.08 + 9.3i along a, −2.1 + 9.4i along b and 1.2 + 11i along c."]}, "run_times": {"this_property": ["r²SCAN single point with independent-particle optics (8 atoms, 480 k-points, 240-point k-mesh for the optics, 84 bands, k·p interpolation between the k-points): 51 s on 4 vCPUs (AMD EPYC)."]}}